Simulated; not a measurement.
{"series": "Wet etching by H₂O₂, keeping its O–O bond, with 3 further water molecules: M(OH)₂(H₂O)–NHM(OH)₂(H₂O)", "what_changes": "the element M", "about": "These values are gathered from the members' own records, and the series may have further members that aren't given here. A pair of members is compared in the methods that have both. The methods disagree on it if two put it in opposite orders, each by more than any stated margin, and it's otherwise too close to tell if one is within that margin. Signs are counted likewise. A percentage is null where the mean size is within the margin. Agreement between methods doesn't show that they're right.", "quantities": [{"quantity": "the free-energy barrier at 25 °C, in kJ/mol, as the largest rise from the separate reactants, their complex or an intermediate", "methods_and_checks": ["Each cluster is a free molecule, whose name gives the bond that breaks after a dash, or as atoms 1 and 2 of its SMILES, and one step's rate isn't a film's etch rate. The functionals' values are def2-TZVPD single points by PySCF 2.15.1, in SMD water unless another continuum is named, on B3LYP-D4's structures, which a learned potential proposed, and with B3LYP-D4's vibrations. Any CCSD(T) is Psi4 1.11's DLPNO, with MP2's correction to the basis limit and ωB97M-V's solvation. The separate reactants are the cluster alone, and the etchant with its waters, each at 1 mol/L but for water, which is pure. Every method's barrier is along the path whose top is the lowest found by ωB97M-V, though it may start from a minimum beside that path, and every method's highest free energy is on that same path, which needn't be the lowest by the other methods. These calculations missed their check against measurements. ωB97M-V's barriers are 13 kJ/mol (17%) off on average for molecules in water, and order 49 of 53 clearly different pairs rightly, but its differences are about as far off as the measured ones are large. Against films' etch rates it's 27 kJ/mol (30%) off for Si, Ge and their compounds, and 44 (54%) too low for metals' oxides. It orders only 24 of 35 clear pairs of films rightly, and wrongly makes nitride faster than silica in dilute HF, and Ge slower than Si in H₂O₂.", "A metal starts with at most four neighbours here, fewer than it has in many solids, and so may react far more easily than its film. Its levels include its uptake of water, which is taken to be fast, so they aren't like for like with a nonmetal's. It can take up only the case's own few waters, which it shares with any second metal, so it may still have too few."], "members": [{"member": "Al(OH)₂(H₂O)–NHAl(OH)₂(H₂O)", "note": "Binding first. The cluster's form has NH₂(Al)(Al) and OH(Al) in place of the named form's NH(Al)(Al) and OH₂(Al), since none was found that is clearly lower by ωB97M-V.", "ωB97M-V": 67.3, "PBE0-D3(BJ)": 67.6, "r²SCAN-D4": 64.9, "LC-ωPBE-D3(BJ)": 73.9, "CCSD(T)": 67.8, "ωB97M-V in C-PCM": 63.0}, {"member": "Ga(OH)₂(H₂O)–NHGa(OH)₂(H₂O)", "note": "Binding first. The cluster's form has NH₂(Ga)(Ga) and OH(Ga) in place of the named form's NH(Ga)(Ga) and OH₂(Ga), since none was found that is clearly lower by ωB97M-V.", "ωB97M-V": 76.0, "PBE0-D3(BJ)": 76.0, "r²SCAN-D4": 75.1, "LC-ωPBE-D3(BJ)": 81.7, "ωB97M-V in C-PCM": 75.5}, {"member": "In(OH)₂(H₂O)–NHIn(OH)₂(H₂O)", "note": "Binding first. The cluster's form has NH₂(In)(In) and OH(In) in place of the named form's NH(In)(In) and OH₂(In), since none was found that is clearly lower by ωB97M-V.", "ωB97M-V": 59.7, "PBE0-D3(BJ)": 56.9, "r²SCAN-D4": 55.0, "LC-ωPBE-D3(BJ)": 63.5, "ωB97M-V in C-PCM": 59.2}, {"member": "Sc(OH)₂(H₂O)–NHSc(OH)₂(H₂O)", "note": "Binding first. The cluster's form has NH₂(Sc)(Sc) and OH(Sc) in place of the named form's NH(Sc)(Sc) and OH₂(Sc), since none was found that is clearly lower by ωB97M-V.", "ωB97M-V": 56.3, "PBE0-D3(BJ)": 48.0, "r²SCAN-D4": 48.2, "LC-ωPBE-D3(BJ)": 55.5, "ωB97M-V in C-PCM": 56.5}], "agreement": {"margin": 4.0, "all methods": {"on_each_member's_sign": {"agree": 4, "disagree": 0}, "on_each_pair's_order": {"agree": 4, "disagree": 0, "too_close_to_tell": 2}}, "PBE0-D3(BJ) against ωB97M-V": {"on_each_member's_sign": {"agree": 4, "disagree": 0}, "on_each_pair's_order": {"agree": 5, "disagree": 0, "too_close_to_tell": 1}, "mean_difference": -2.7, "mean_absolute_difference_as_percent_of_the_mean_size": 4.4, "mean_absolute_difference_in_changes_between_members_as_percent_of_their_mean_size": 42.9}, "r²SCAN-D4 against ωB97M-V": {"on_each_member's_sign": {"agree": 4, "disagree": 0}, "on_each_pair's_order": {"agree": 5, "disagree": 0, "too_close_to_tell": 1}, "mean_difference": -4.02, "mean_absolute_difference_as_percent_of_the_mean_size": 6.2, "mean_absolute_difference_in_changes_between_members_as_percent_of_their_mean_size": 35.8}, "LC-ωPBE-D3(BJ) against ωB97M-V": {"on_each_member's_sign": {"agree": 4, "disagree": 0}, "on_each_pair's_order": {"agree": 5, "disagree": 0, "too_close_to_tell": 1}, "mean_difference": 3.83, "mean_absolute_difference_as_percent_of_the_mean_size": 6.5, "mean_absolute_difference_in_changes_between_members_as_percent_of_their_mean_size": 36.1}, "ωB97M-V in C-PCM against ωB97M-V": {"on_each_member's_sign": {"agree": 4, "disagree": 0}, "on_each_pair's_order": {"agree": 4, "disagree": 0, "too_close_to_tell": 2}, "mean_difference": -1.27, "mean_absolute_difference_as_percent_of_the_mean_size": 2.1, "mean_absolute_difference_in_changes_between_members_as_percent_of_their_mean_size": 20.2}}}, {"quantity": "the path's highest free energy above the separate reactants at 25 °C, in kJ/mol", "methods_and_checks": ["Each cluster is a free molecule, whose name gives the bond that breaks after a dash, or as atoms 1 and 2 of its SMILES, and one step's rate isn't a film's etch rate. The functionals' values are def2-TZVPD single points by PySCF 2.15.1, in SMD water unless another continuum is named, on B3LYP-D4's structures, which a learned potential proposed, and with B3LYP-D4's vibrations. Any CCSD(T) is Psi4 1.11's DLPNO, with MP2's correction to the basis limit and ωB97M-V's solvation. The separate reactants are the cluster alone, and the etchant with its waters, each at 1 mol/L but for water, which is pure. Every method's barrier is along the path whose top is the lowest found by ωB97M-V, though it may start from a minimum beside that path, and every method's highest free energy is on that same path, which needn't be the lowest by the other methods. These calculations missed their check against measurements. ωB97M-V's barriers are 13 kJ/mol (17%) off on average for molecules in water, and order 49 of 53 clearly different pairs rightly, but its differences are about as far off as the measured ones are large. Against films' etch rates it's 27 kJ/mol (30%) off for Si, Ge and their compounds, and 44 (54%) too low for metals' oxides. It orders only 24 of 35 clear pairs of films rightly, and wrongly makes nitride faster than silica in dilute HF, and Ge slower than Si in H₂O₂.", "A metal starts with at most four neighbours here, fewer than it has in many solids, and so may react far more easily than its film. Its levels include its uptake of water, which is taken to be fast, so they aren't like for like with a nonmetal's. It can take up only the case's own few waters, which it shares with any second metal, so it may still have too few."], "members": [{"member": "Al(OH)₂(H₂O)–NHAl(OH)₂(H₂O)", "ωB97M-V": 54.6, "PBE0-D3(BJ)": 53.8, "r²SCAN-D4": 42.3, "LC-ωPBE-D3(BJ)": 63.6, "CCSD(T)": 62.1, "ωB97M-V in C-PCM": 39.6}, {"member": "Ga(OH)₂(H₂O)–NHGa(OH)₂(H₂O)", "ωB97M-V": 64.3, "PBE0-D3(BJ)": 62.7, "r²SCAN-D4": 52.6, "LC-ωPBE-D3(BJ)": 72.9, "ωB97M-V in C-PCM": 55.5}, {"member": "In(OH)₂(H₂O)–NHIn(OH)₂(H₂O)", "ωB97M-V": 20.6, "PBE0-D3(BJ)": 28.9, "r²SCAN-D4": 0.8, "LC-ωPBE-D3(BJ)": 31.6, "ωB97M-V in C-PCM": 1.1}, {"member": "Sc(OH)₂(H₂O)–NHSc(OH)₂(H₂O)", "ωB97M-V": -34.1, "PBE0-D3(BJ)": -23.5, "r²SCAN-D4": -48.0, "LC-ωPBE-D3(BJ)": -24.1, "ωB97M-V in C-PCM": -56.7}], "agreement": {"margin": 4.0, "all methods": {"on_each_member's_sign": {"agree": 3, "disagree": 0, "too_close_to_tell": 1}, "on_each_pair's_order": {"agree": 6, "disagree": 0}}, "PBE0-D3(BJ) against ωB97M-V": {"on_each_member's_sign": {"agree": 4, "disagree": 0}, "on_each_pair's_order": {"agree": 6, "disagree": 0}, "mean_difference": 4.12, "mean_absolute_difference_as_percent_of_the_mean_size": 12.3, "mean_absolute_difference_in_changes_between_members_as_percent_of_their_mean_size": 13.9}, "r²SCAN-D4 against ωB97M-V": {"on_each_member's_sign": {"agree": 3, "disagree": 0, "too_close_to_tell": 1}, "on_each_pair's_order": {"agree": 6, "disagree": 0}, "mean_difference": -14.4, "mean_absolute_difference_as_percent_of_the_mean_size": 33.2, "mean_absolute_difference_in_changes_between_members_as_percent_of_their_mean_size": 7.9}, "LC-ωPBE-D3(BJ) against ωB97M-V": {"on_each_member's_sign": {"agree": 4, "disagree": 0}, "on_each_pair's_order": {"agree": 6, "disagree": 0}, "mean_difference": 9.65, "mean_absolute_difference_as_percent_of_the_mean_size": 22.2, "mean_absolute_difference_in_changes_between_members_as_percent_of_their_mean_size": 2.5}, "ωB97M-V in C-PCM against ωB97M-V": {"on_each_member's_sign": {"agree": 3, "disagree": 0, "too_close_to_tell": 1}, "on_each_pair's_order": {"agree": 6, "disagree": 0}, "mean_difference": -16.5, "mean_absolute_difference_as_percent_of_the_mean_size": 38.0, "mean_absolute_difference_in_changes_between_members_as_percent_of_their_mean_size": 13.9}}}, {"quantity": "the free energy of the whole reaction with the neutral reagent, between separate molecules with no explicit water at 25 °C, in kJ/mol", "methods_and_checks": ["Each cluster is a free molecule, whose name gives the bond that breaks after a dash, or as atoms 1 and 2 of its SMILES, and one step's rate isn't a film's etch rate. The functionals' values are def2-TZVPD single points by PySCF 2.15.1, in SMD water unless another continuum is named, on B3LYP-D4's structures, which a learned potential proposed, and with B3LYP-D4's vibrations. Any CCSD(T) is Psi4 1.11's DLPNO, with MP2's correction to the basis limit and ωB97M-V's solvation. The separate reactants are the cluster alone, and the etchant with its waters, each at 1 mol/L but for water, which is pure.", "Against eight measured equilibria, ωB97M-V's net reactions are 28 kJ/mol (109%) too favourable for the four in which HF replaces a borate's OH, and 6 (47%) off on average for the rest."], "members": [{"member": "Al(OH)₂(H₂O)–NHAl(OH)₂(H₂O)", "note": "The form of [OH][Al]([OH])(<-[OH2])[NH][Al]([OH])([OH])<-[OH2] that is used has NH₂(Al)(Al) and OH(Al) in place of the named form's NH(Al)(Al) and OH₂(Al), since none was found that is clearly lower by ωB97M-V. The form of [NH2][Al]([OH])([OH])<-[OH2] that is used has NH₃(Al) and OH(Al) in place of the named form's NH₂(Al) and OH₂(Al), since none was found that is clearly lower by ωB97M-V.", "ωB97M-V": -21.0, "PBE0-D3(BJ)": -11.0, "r²SCAN-D4": -17.9, "LC-ωPBE-D3(BJ)": -13.4, "CCSD(T)": -24.6, "ωB97M-V in C-PCM": -14.1}, {"member": "Ga(OH)₂(H₂O)–NHGa(OH)₂(H₂O)", "note": "The form of [OH][Ga]([OH])(<-[OH2])[NH][Ga]([OH])([OH])<-[OH2] that is used has NH₂(Ga)(Ga) and OH(Ga) in place of the named form's NH(Ga)(Ga) and OH₂(Ga), since none was found that is clearly lower by ωB97M-V. The form of [NH2][Ga]([OH])([OH])<-[OH2] that is used has NH₃(Ga) and OH(Ga) in place of the named form's NH₂(Ga) and OH₂(Ga), since none was found that is clearly lower by ωB97M-V.", "ωB97M-V": -2.1, "PBE0-D3(BJ)": 5.5, "r²SCAN-D4": 0.4, "LC-ωPBE-D3(BJ)": 2.0, "CCSD(T)": -5.9, "ωB97M-V in C-PCM": 6.5}, {"member": "In(OH)₂(H₂O)–NHIn(OH)₂(H₂O)", "note": "The form of [OH][In]([OH])(<-[OH2])[NH][In]([OH])([OH])<-[OH2] that is used has NH₂(In)(In) and OH(In) in place of the named form's NH(In)(In) and OH₂(In), since none was found that is clearly lower by ωB97M-V. The form of [NH2][In]([OH])([OH])<-[OH2] that is used has NH₃(In) and OH(In) in place of the named form's NH₂(In) and OH₂(In), since none was found that is clearly lower by ωB97M-V.", "ωB97M-V": 7.1, "PBE0-D3(BJ)": 12.4, "r²SCAN-D4": 5.8, "LC-ωPBE-D3(BJ)": 10.5, "CCSD(T)": 6.7, "ωB97M-V in C-PCM": 13.7}, {"member": "Sc(OH)₂(H₂O)–NHSc(OH)₂(H₂O)", "note": "The form of [OH][Sc]([OH])(<-[OH2])[NH][Sc]([OH])([OH])<-[OH2] that is used has NH₂(Sc)(Sc) and OH(Sc) in place of the named form's NH(Sc)(Sc) and OH₂(Sc), since none was found that is clearly lower by ωB97M-V. The form of [NH2][Sc]([OH])([OH])<-[OH2] that is used has NH₃(Sc) and OH(Sc) in place of the named form's NH₂(Sc) and OH₂(Sc), since none was found that is clearly lower by ωB97M-V.", "ωB97M-V": -61.2, "PBE0-D3(BJ)": -52.5, "r²SCAN-D4": -65.5, "LC-ωPBE-D3(BJ)": -54.5, "CCSD(T)": -62.2, "ωB97M-V in C-PCM": -60.0}], "agreement": {"margin": 4.0, "all methods": {"on_each_member's_sign": {"agree": 3, "disagree": 1}, "on_each_pair's_order": {"agree": 6, "disagree": 0}}, "PBE0-D3(BJ) against ωB97M-V": {"on_each_member's_sign": {"agree": 3, "disagree": 0, "too_close_to_tell": 1}, "on_each_pair's_order": {"agree": 6, "disagree": 0}, "mean_difference": 7.9, "mean_absolute_difference_as_percent_of_the_mean_size": 34.6, "mean_absolute_difference_in_changes_between_members_as_percent_of_their_mean_size": 6.8}, "r²SCAN-D4 against ωB97M-V": {"on_each_member's_sign": {"agree": 3, "disagree": 0, "too_close_to_tell": 1}, "on_each_pair's_order": {"agree": 6, "disagree": 0}, "mean_difference": 0.0, "mean_absolute_difference_as_percent_of_the_mean_size": 12.3, "mean_absolute_difference_in_changes_between_members_as_percent_of_their_mean_size": 11.6}, "LC-ωPBE-D3(BJ) against ωB97M-V": {"on_each_member's_sign": {"agree": 3, "disagree": 0, "too_close_to_tell": 1}, "on_each_pair's_order": {"agree": 6, "disagree": 0}, "mean_difference": 5.45, "mean_absolute_difference_as_percent_of_the_mean_size": 23.9, "mean_absolute_difference_in_changes_between_members_as_percent_of_their_mean_size": 6.8}, "CCSD(T) against ωB97M-V": {"on_each_member's_sign": {"agree": 3, "disagree": 0, "too_close_to_tell": 1}, "on_each_pair's_order": {"agree": 6, "disagree": 0}, "mean_difference": -2.2, "mean_absolute_difference_as_percent_of_the_mean_size": 9.6, "mean_absolute_difference_in_changes_between_members_as_percent_of_their_mean_size": 5.7}, "ωB97M-V in C-PCM against ωB97M-V": {"on_each_member's_sign": {"agree": 3, "disagree": 0, "too_close_to_tell": 1}, "on_each_pair's_order": {"agree": 6, "disagree": 0}, "mean_difference": 5.83, "mean_absolute_difference_as_percent_of_the_mean_size": 25.5, "mean_absolute_difference_in_changes_between_members_as_percent_of_their_mean_size": 10.1}}}]}